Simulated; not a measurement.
{"formula": "NaMoSi2O6", "space_group": "C2/c", "property": "effective masses", "method": {"name": "r²SCAN+U without spin–orbit coupling or phonons, as the bare bands' conductivity masses, averaged over each edge's carriers at 300 K", "program": "Our DFT code and BoltzTraP2 26.3.1"}, "notes": ["A carrier's mass is the harmonic mean over directions.", "The distance to the next band is the least at one k-point, among the states within 0.1 eV of the edge.", "The masses are averaged over magnetic domains.", "The moments are held in their order, which a real crystal may have lost at 300 K. Another order, even of nearly the same energy, can halve or double a heavy mass.", "Values are capped at 50 mₑ. A heavier mass is only rough, and the interpolation's noise can make it far too light.", "These masses can depend strongly on the U, and with the same U two codes differed by a quarter in one of our tests. Real carriers in such a crystal may hop as small polarons, which are left out.", "The remaining notes are on the crystal's structure and ground state.", "In r²SCAN+U, our DFT code puts Mo₂O₃, of which our lists have no measured sample, 0.2 eV per Mo below a mixture of Mo and MoO₂, with the metal at its fitted energy. VASP, whose U acts on other orbitals, puts it 0.1 eV above. So the energy of a reaction in which trivalent Mo changes its valence is unsure by a few tenths of an eV per Mo, which can bear on the energy above the hull.", "The gap in r²SCAN+U may be too narrow, but a U on Mo or W can also open a gap in a crystal that is really a metal.", "r²SCAN+U can choose the wrong magnetic order, or give one to a crystal that really has none."], "caution": "Some of these results are doubtful; see the notes after them.", "structure": {"cell": {"a": 9.697, "b": 9.366, "c": 4.95, "beta": 98.33}, "sites": [["Na", "4e", 0, 0.0863, 0.25], ["Mo", "4e", 0, 0.7214, 0.25], ["Si", "8f", 0.2038, 0.4086, 0.2875], ["O", "8f", 0.1193, 0.2811, 0.1352], ["O", "8f", 0.1306, 0.1109, 0.6643], ["O", "8f", 0.1548, 0.4429, 0.5977]], "relaxed_in": "r²SCAN+U (U = 2.7 eV on Mo)", "starting_structure": "a calculated one from the Alexandria database"}, "values": {"electron_mass_mₑ": 3.0, "electron_masses_by_direction_mₑ": {"along [10−1]": 1.4, "along b": 4.2, "at 24° from the normal to the ab plane": 20}, "electron_density_of_states_mass_mₑ": 4.5, "effective_density_of_conduction_states_at_300_K_per_cm3": 2.4e+20, "distance_to_the_next_conduction_band_of_its_spin_eV": 0.01, "hole_mass_mₑ": 7.1, "hole_masses_by_direction_mₑ": {"along [101]": 2.6, "along b": "over 50", "at 20° from c": "over 50"}, "hole_density_of_states_mass_mₑ": 12, "effective_density_of_valence_states_at_300_K_per_cm3": 1e+21, "distance_to_the_next_valence_band_of_its_spin_eV": 0.04}, "ground_state": {"method": "r²SCAN+U", "program": "our DFT code", "energy_above_hull_meV_per_atom": 65, "magnetic_order": "antiferromagnetic"}, "notes_on_the_results": {"notes": ["Holes: 2.58 mₑ along [101], 52 along b and 71 at 20° from c, with a harmonic mean of 7.14. Their density-of-states mass, with all bands and valleys, is 11.8 mₑ. At the edge's own wavevector, the next band of its spin lies 0.33 eV lower. Among the states within 0.1 eV of the edge, that vertical distance falls to about 0.04 eV.", "The magnetic cell is twice as large as the crystal's primitive cell. That folds the bands, so the next band can be the same one, brought from another wavevector."], "on_the_method": {"known_error": "We have no test on magnets or on bands as narrow as its holes', whose masses depend strongly on the functional and the U, and whose real carriers often hop as small polarons."}}, "run_times": {"this_property": ["Our DFT code, r²SCAN+U single point with band energies, 6 runs (40 atoms, 96 k-points, spin-polarised): from 43 s (bands at 2 k-points) to 5.9 min (bands at 320 k-points) on 16 vCPUs (Intel Xeon), summing to 20 min.", "BoltzTraP2, band interpolation and Boltzmann transport (40 atoms, 16 bands, 594 irreducible k-points): 7 s on 4 vCPUs (AMD EPYC).", "Together these used 5.4 vCPU-hours."]}}